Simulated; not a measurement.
{"formula": "CrO(PO4)", "space_group": "P-1", "property": "altermagnetism and spin splitting", "method": {"name": "r²SCAN+U (U = 1 eV on Cr)", "program": "dft", "known_error": "Its classing of a given order agreed with a second analysis for all 137 antiferromagnets in our tests, so it is as sure as the calculated order and structure."}, "notes": ["The remaining notes are on the crystal's structure and ground state.", "In our tests on oxides, the gap in r²SCAN with a U missed measured ones by 0.5 eV on average, and was about as often too wide as too narrow.", "r²SCAN+U can choose the wrong magnetic order, or give one to a crystal that really has none."], "caution": "The crystal's structure or ground state is in some doubt; see the notes after the results.", "structure": {"cell": {"a": 6.898, "b": 7.202, "c": 7.195, "alpha": 86.93, "beta": 67.88, "gamma": 90.01}, "sites": [["Cr", "2i", 0.1893, 0.2799, 0.0438], ["Cr", "2i", 0.3021, 0.7838, 0.4415], ["P", "2i", 0.0394, 0.0901, 0.732], ["P", "2i", 0.4682, 0.4089, 0.264], ["O", "2i", -0.0054, 0.3621, 0.2009], ["O", "2i", 0.0428, 0.8196, 0.4213], ["O", "2i", 0.1169, 0.2502, 0.8213], ["O", "2i", 0.1371, 0.0248, 0.1043], ["O", "2i", 0.2276, 0.9674, 0.6299], ["O", "2i", 0.2896, 0.545, 0.3593], ["O", "2i", 0.3441, 0.4913, 0.8987], ["O", "2i", 0.3785, 0.2577, 0.172], ["O", "2i", 0.4596, 0.8806, 0.2482], ["O", "2i", 0.4692, 0.6897, 0.5755]], "relaxed_in": "r²SCAN+U (U = 1 eV on Cr)", "starting_structure": "a calculated one from the Alexandria database"}, "values": {"is_altermagnet": false, "largest_spin_moment_within_a_sphere_μB": 0.83}, "ground_state": {"method": "r²SCAN+U", "program": "dft", "energy_above_hull_meV_per_atom": 35, "magnetic_order": "antiferromagnetic"}, "notes_on_the_results": {"notes": ["In the calculated order, spins are opposed in half of the Cr1–Cr2 pairs at 3.96 Å and in none of the Cr1–Cr1 pairs at 4.28 Å. An element's sites are numbered as they come in the structure. The real crystal's pattern can be another.", "It isn't an altermagnet, since a translation takes one spin's atoms to the other's, which makes the two spins' bands the same at every k-point. None of the orders that were searched is one.", "The remaining notes are on the crystal's structure and ground state.", "Another structure of this formula, one from the Materials Project in space group P4/n, lies 8 meV per atom below the crystal."]}}